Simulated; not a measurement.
{"formula": "CuGa2AsS2", "space_group": "I-4m2", "property": "point defect", "of": {"defect": "Mg on Ga's site"}, "method": {"name": "HSE06 supercell at one k-point, with the atoms held where r²SCAN left them after a search in PBEsol, and corrected for its size", "program": "VASP 6.6.1, with our DFT code for the band gap and the permittivities, and pydefect 0.10.1 for the correction"}, "notes": ["Only the nearest neighbours are listed, so longer bonds may be left out.", "A shallow level's depth isn't the hybrid's own, since the model takes its mass and permittivity from the study in r²SCAN.", "The remaining notes are on the crystal's structure and ground state.", "r²SCAN puts Cu's and Ag's filled d levels too high, so such a compound's gap is typically 0.6 to 1.1 eV too narrow, and can close."], "caution": "Some of these results are doubtful; see the notes after them.", "structure": {"cell": {"a": 3.841, "c": 16.24}, "sites": [["Cu", "2a", 0, 0, 0], ["Ga", "4e", 0, 0, 0.3393], ["As", "2c", 0, 0.5, 0.25], ["S", "4f", 0, 0.5, 0.5782]], "relaxed_in": "r²SCAN", "starting_structure": "a calculated one, made by putting other elements into a structure from the Materials Project or the Crystallography Open Database and relaxing it with the learned potential PET-OMat"}, "values": {"host_band_gap_eV": 1.16, "stable_charges": [0, -1], "transition_levels": [{"charges": "0/-1", "above_valence_band_eV": 0.07, "below_conduction_band_eV": 1.09, "kind": "shallow acceptor"}]}, "ground_state": {"method": "r²SCAN", "program": "our DFT code", "energy_above_hull_meV_per_atom": 39, "magnetic_order": "none"}, "notes_on_the_results": {"notes": ["Charges from +1 to −1 were calculated, in a supercell of 54 atoms whose images lie 11.5 Å apart. There, at one mean-value k-point, away from Γ, VASP relaxed seven defect structures with PBEsol, and then, with r²SCAN, the best at each charge that the defect held. A relaxation stops, often at its first step in the second functional, once it is predicted to gain under 4 meV more in the first or 8 meV in the second, and that gain is counted. One that runs out of steps may have up to 50 meV left. The size correction (after Kumagai and Oba) uses a static permittivity of 9.9 to 11.4 by axis, from our DFT code's perturbation theory with r²SCAN. That functional gives this crystal a direct gap of only 0.40 eV, so the permittivity is a rough one, from a coarse k-mesh that avoids the points of high symmetry.", "VASP then ran HSE06 on two of the defect's structures and on the perfect cell, with the atoms held. Those are the states that were stable in r²SCAN or might become so, and the hybrid hasn't tested any other charge. The valence-band top is the perfect cell's highest level, moved by r²SCAN's step from its k-point to the true top, and the gap of 1.2 eV is HSE06's by our DFT code.", "As the Fermi level rises through the gap, the defect's charge goes from 0 to −1. (0/−1) is shallow: no deeper state of its hole was found, and a hydrogen-like model with a calculated band mass of 0.64 free-electron masses binds it by roughly 0.073 eV. No positive state was found to be stable in the gap.", "Counting from the valence-band top, the study from r²SCAN's energies, in the same gap, has (0/−1) shallow, about 0.073 eV from the valence-band top by a hydrogen-like model.", "At a charge of −1, it has 2 S at 2.38 Å and 2 As at 2.56 Å, where Ga had 2 S at 2.34 Å and 2 As at 2.41 Å, and lies 0.4 Å off the site.", "In HSE06 some of the charge is in a band at a charge of 0, so that state is left out.", "These further numbers aren't settled. A state at a charge of 0 isn't counted, since some of the charge is in a band. If it is counted, then by HSE06's own states, at 0 and −1, (0/−1) lies 0.21 eV above the valence-band top. The energy of so spread a hole depends on the cell. At its one k-point, the perfect crystal's highest filled level lies 0.08 eV below the valence-band top, and the hole gains up to 0.12 eV by exchange with itself."], "on_the_method": {"known_error": "Only two deep acceptors' levels were checked, which were 0.06 and 0.13 eV deeper than measured."}}, "run_times": {"this_property": ["Our DFT code, r²SCAN single point (6 atoms, 72 k-points): 6 s on 4 vCPUs (AMD EPYC).", "Our DFT code, HSE06 single point (6 atoms, 147 k-points): 26 s on 16 vCPUs (AMD EPYC).", "Our DFT code, r²SCAN single point with band energies (6 atoms, 144 k-points, bands at 4 k-points): 7 s on 4 vCPUs (AMD EPYC).", "Our DFT code, r²SCAN DFPT permittivity and Born charges with their ground state (6 atoms, 64 k-points): 2.8 min on 4 vCPUs (AMD EPYC).", "Our DFT code, r²SCAN DFPT Γ-point phonons with their ground state (6 atoms, 64 k-points): 12 min on 4 vCPUs (AMD EPYC).", "pydefect, finite-size charge corrections, 7 runs: 2 to 3 s each on 4 vCPUs (AMD EPYC), summing to 19 s.", "Its runs, timed or not, include those on the perfect crystal, and the semilocal search for the defect's structures."]}}